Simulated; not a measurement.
{"formula": "La2RuN3", "space_group": "Immm", "property": "band gap", "method": {"name": "HSE06, without phonons or spin–orbit coupling", "program": "dft", "known_error": "In our one test on a magnet of a 4d or 5d metal HSE06's gap was about 2 eV wider than the measured one, and in 44 magnetic insulators of 3d metals it missed by 0.7 eV on average."}, "notes": ["Whether the gap is direct is judged in the zone of the magnetic cell, which is twice as large as the crystal's primitive cell and folds its bands.", "The remaining notes are on the crystal's structure and ground state.", "r²SCAN can give a metal moments that are too large, or that the real one lacks, and can choose the wrong order."], "caution": "Some of these results are doubtful; see the notes after them.", "values": {"band_gap_eV": 0.63, "gap_type": "indirect", "least_direct_gap_eV": 0.83}, "structure": {"cell": {"a": 3.694, "b": 3.88, "c": 13.013}, "sites": [["La", "4i", 0, 0, 0.3519], ["Ru", "2a", 0, 0, 0], ["N", "2d", 0.5, 0, 0.5], ["N", "4i", 0, 0, 0.1606]], "relaxed_in": "r²SCAN", "starting_structure": "a calculated one, made by putting other elements into a structure from the Materials Project or the Crystallography Open Database and relaxing it with the learned potential PET-OMat"}, "ground_state": {"method": "r²SCAN", "program": "dft", "energy_above_hull_meV_per_atom": 0, "band_gap_eV": 0.0, "magnetic_order": "antiferromagnetic"}, "notes_on_the_results": {"notes": ["HSE06 can hold up moments and open a false gap in a compound of a 4d or 5d metal that is really a metal, as many ruthenates and molybdates are.", "The structure was relaxed as a metal's, since r²SCAN leaves it no gap.", "The remaining notes are on the crystal's structure and ground state.", "The ground state's bands, in r²SCAN, touch or overlap only slightly, and that functional can close a real gap.", "The ground state leaves out spin–orbit coupling, which is strong on Ru, and can change or remove the moments, and with them the order and any gap."]}, "run_times": {"this_property": ["HSE06 single point with band energies, 2 runs (12 atoms, 90 k-points, spin-polarised): 68 s (bands at 9 k-points) and 84 s (bands at 5 k-points) on 16 vCPUs (AMD EPYC).", "PBEsol+U single point, 4 runs (12 atoms, 20 k-points, spin-polarised): 7 to 11 s each on 4 vCPUs (AMD EPYC), summing to 37 s.", "PBEsol+U search for the lowest filling of the orbitals (12 atoms, 20 k-points, spin-polarised, light settings): 20 s on 4 vCPUs (AMD EPYC).", "HSE06 single point with band energies (12 atoms, 90 k-points, bands at 9 k-points, spin-polarised): 9.2 min on 16 vCPUs (AMD EPYC).", "Together these used 3.2 vCPU-hours."]}}